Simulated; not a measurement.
{"formula": "ZrPd4Zn5", "space_group": "P4/mmm", "property": "electric field gradients and quadrupole couplings", "method": {"name": "r²SCAN", "program": "our DFT code", "known_error": "In our tests on 74 crystals, 83 quadrupole couplings of various elements lay typically 10% from the measured ones, and within 25% four times in five, though small ones can be far off."}, "notes": ["The gradients are for atoms at rest. Vzz is the tensor's principal value of largest size. A coupling is the size of eQVzz/h, for the isotope's tabulated quadrupole moment Q (Stone, IAEA, INDC(NDS)-0833, 2021). A site's number counts its element's sites in the structure's order."], "caution": "Some of these results are doubtful; see the notes after them.", "values": {"sites": {"Zr": {"Vzz_1e21_V_per_m2": 2.87, "asymmetry": 0.0, "isotope": "91Zr", "quadrupole_coupling_size_MHz": 12.2, "highest_NQR_line_MHz": 3.66}, "Pd1": {"Vzz_1e21_V_per_m2": -0.36, "asymmetry": 0.0, "isotope": "105Pd", "quadrupole_coupling_size_MHz": 5.69, "highest_NQR_line_MHz": 1.71}, "Pd2": {"Vzz_1e21_V_per_m2": -1.98, "asymmetry": 0.0, "isotope": "105Pd", "quadrupole_coupling_size_MHz": 31.6, "highest_NQR_line_MHz": 9.49}, "Zn1": {"Vzz_1e21_V_per_m2": 0.66, "asymmetry": 0.0, "Vzz_axis": "along c (towards a neighbouring Zn)", "isotope": "67Zn", "quadrupole_coupling_size_MHz": 1.95, "highest_NQR_line_MHz": 0.584}, "Zn2": {"Vzz_1e21_V_per_m2": -1.22, "asymmetry": 0.0, "Vzz_axis": "along c (towards a neighbouring Zn)", "isotope": "67Zn", "quadrupole_coupling_size_MHz": 3.6, "highest_NQR_line_MHz": 1.08}, "Zn3": {"Vzz_1e21_V_per_m2": 0.46, "asymmetry": 0.0, "Vzz_axis": "along c (towards a neighbouring Zn)", "isotope": "67Zn", "quadrupole_coupling_size_MHz": 1.35, "highest_NQR_line_MHz": 0.406}}}, "structure": {"cell": {"a": 3.099, "c": 15.393}, "sites": [["Zr", "1a", 0, 0, 0], ["Pd", "2g", 0, 0, 0.2154], ["Pd", "2g", 0, 0, 0.4051], ["Zn", "1d", 0.5, 0.5, 0.5], ["Zn", "2h", 0.5, 0.5, 0.1228], ["Zn", "2h", 0.5, 0.5, 0.3096]], "relaxed_in": "r²SCAN", "starting_structure": "a calculated one from the Alexandria database"}, "ground_state": {"method": "r²SCAN", "program": "our DFT code", "energy_above_hull_meV_per_atom": 42, "magnetic_order": "none"}, "notes_on_the_results": {"notes": ["The gradient at Pd1 and Pd2 is what is left of large parts that cancel. In our repeats of gradients over 0.3 × 10²¹ V/m² that passed our other checks, our DFT code's and VASP's sizes differed by over a quarter at 3 of 36 sites of Pd and 12 of 55 of Pt.", "At Zr, Pd1 and Pd2, a coarser mesh of k-points may change the gradient by up to a quarter, or by 0.04 × 10²¹ V/m² where it is small."]}, "run_times": {"this_property": ["Our DFT code, r²SCAN single point with electric field gradients, 2 runs (10 atoms): 15 s (1,350 k-points) and 18 s (2,704 k-points) on 16 vCPUs (AMD EPYC)."]}}